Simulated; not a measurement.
{"formula": "Mg8ZnGa2", "space_group": "Immm", "property": "orbital make-up of the electronic states", "method": {"name": "r²SCAN, with Löwdin's projections of the states", "program": "our DFT code", "known_error": "In our tests on 61 crystals, our DFT code and VASP agreed within 0.05 eV on a centre and 1 point on a share nine times in ten, but another choice of orbitals often changes a share by 10 to 60% of itself, and typically moves a centre by 0.1 eV, or by 0.3 for an early metal's d and 0.7 for a metal's p."}, "notes": ["Our DFT code projects the states on free atoms' orbitals, made orthogonal by Löwdin's method, and our own script averages over energy, so counts and shares are approximate.", "A shell's centre is the mean energy of the middle 80% of its filled states, over all its element's atoms, and its marks are the means around their 10% and 90% points. Its count includes its share of the bonds, so a formally empty shell has one too.", "In our tests against measurement (in arXiv:1505.05245 and arXiv:2007.11150), r²SCAN put the d states of Zn and Cd 1.6 to 3.2 eV too high.", "Energies are from the Fermi level, and states are counted down to −17 eV. A shell may have gaps between its marks, so its centre is a mean and needn't be a level. Weight in a distant band can pull a mark far out, and the centre too.", "Densities of states are of both spins, and are converged to about 5%, except beside narrow peaks and in dips. Those at the Fermi level are averaged over about 0.1 eV, so beside a steep edge they take in its tail."], "caution": "Some of these results are doubtful; see the notes after them.", "structure": {"cell": {"a": 4.632, "b": 6.934, "c": 13.79}, "sites": [["Mg", "4g", 0, 0.2769, 0], ["Mg", "4i", 0, 0, 0.1659], ["Mg", "8l", 0, 0.2302, 0.3491], ["Zn", "2b", 0, 0.5, 0.5], ["Ga", "4j", 0.5, 0, 0.319]], "relaxed_in": "r²SCAN", "starting_structure": "a calculated one from the Alexandria database"}, "values": {"filled_shells": {"Zn 3d": {"electrons_per_atom": 10.0, "centre_eV": -7.5, "lower_mark_eV": -7.6, "upper_mark_eV": -7.4}, "Ga 4s": {"electrons_per_atom": 1.7, "centre_eV": -6.48, "lower_mark_eV": -8.3, "upper_mark_eV": -2.5}, "Ga 4p": {"electrons_per_atom": 3.9, "centre_eV": -2.62, "lower_mark_eV": -4.9, "upper_mark_eV": -0.7}}, "states_at_the_fermi_level_per_eV_per_atom": 0.31, "mean_states_per_eV_per_atom_in_ranges_from_the_fermi_level": {"−1.5 to 0 eV": 0.32, "−0.3 to 0 eV": 0.3, "0 to 0.3 eV": 0.3, "0 to 1.5 eV": 0.34}, "shares_at_the_fermi_level_percent": {"Ga 4p": 27, "Ga 4s": 3, "the rest": 70}, "states_at_the_fermi_level_per_eV_per_atom_of_its_element": {"Zn 3d": 0.006, "Ga 4s": 0.049, "Ga 4p": 0.45}}, "ground_state": {"method": "r²SCAN", "program": "our DFT code", "energy_above_hull_meV_per_atom": 46, "magnetic_order": "none"}, "notes_on_the_results": {"notes": ["Within 1.5 eV of the Fermi level the density of states, per eV and atom and averaged over about 0.1 eV, is highest (0.43) at +1.35 eV. Within 1.5 eV of the Fermi level it is lowest (0.28) at +0.95 eV.", "The rest of the states lies in shells that aren't named, such as most elements' outer s, or in no orbital, as between the atoms. At the Fermi level it is so large that the named shells are a poor description. Most metals' empty p shells aren't projected on, so their neighbours' counts and shares take in part of that weight.", "The remaining notes are on the crystal's structure and ground state.", "Another structure of this formula, one from Alexandria in space group C2/m, lies 12 meV per atom below the crystal."]}, "run_times": {"this_property": ["Our DFT code, r²SCAN single point with density of states (11 atoms, 8×8×8 k-mesh, 15×15×15 k-mesh for the density of states): 36 s on 16 vCPUs (AMD EPYC)."]}}